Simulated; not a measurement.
{"compound": "Os(cod)(acac)2", "formula": "C18H26O4Os", "g_per_mol": 496.6, "ligands_with_charges_guessed_from_their_bond_lengths": {"cod": "C1CC=CCCC=C1, bound by 4 C in the start", "acac": "CC(=O)C=C(C)[O-], bound by 2 O in the start"}, "crystal": "This packing is hypothetical. The start is the measured structure of Ru(cod)(acac)2 (at 140 K, Renfrew et al., 2009, doi:10.1021/om900345n; COD 4069664), with its Ru replaced by Os. A real crystal of the compound, if there is one, may pack or join in another way, which would probably make it less volatile. As it's used here, it's in P2_1/c and is made of molecules, with 4 C18H26O4Os in a primitive cell.", "method": "Plane-wave PAW DFT in VASP 6.6.1, at 520 eV, without spin–orbit coupling. rev-vdW-DF2 relaxed the crystal, with its cell and in its starting symmetry unless a mode at Γ proved clearly unstable, and the free molecule. r²SCAN-D4, r²SCAN+rVV10 and, in all but the dearest crystals, PBE0-D4 are single points on those structures. The compound is taken to stay this crystal and to evaporate whole: melting, other crystal forms, the loss of a ligand and decomposition weren't calculated, so a value doesn't show that it can be sublimed. Each molecule is in a cube that keeps it over 9 Å from its images, with a dipole correction. The crystal's k-mesh is 2×1×1 for its energies, in a primitive cell of 7.8×14.4×16.0 Å, and repeats over at least 10.5 Å for its relaxation. PBE0's exact exchange is cut off at 7 Å in both phases. No larger or smaller molecule was tried in the vapour. Its vibrations weren't calculated, so it has no vapour pressure, and the crystal's stability is untested.", "known_errors": ["In a check against measurements, rev-vdW-DF2 met our marks for enthalpies and temperatures, but missed our mark for changes between like compounds. They're mostly halides, carbonyls, cyclopentadienyls and β-diketonates, with no amide or alkoxide. Some vibrations, single points and gases' shapes were redone after its first scores.", "On 69 measured crystals the enthalpy's mean error was 13% in rev-vdW-DF2, 13% in r²SCAN-D4, 19% in r²SCAN+rVV10 and 11% in PBE0-D4, with biases of +8%, +3%, +17% and +3%. Part of that is the measurements', as two of one compound differ by 13% on average, in the 39 that have several. In rev-vdW-DF2 the change between 92 like pairs was off by 14 kJ/mol (81% of its mean size), with the right sign in 40 of the 53 changes of 10 kJ/mol or more.", "On 29, the kelvins at which a measured pressure is reached were off by 8%, 12%, 8% and 12%, in that order of methods, and the pressures by a mean 1.0, 1.6, 1.0 and 1.7 powers of ten. For the 16 metal-organics, hypothetical packings included, log10 of the calculated pressure over the measured one averaged +1.2, +1.9, +0.1 and +2.4, and 9 M(acac)3's entropies of sublimation were 12 to 20% too high, which r²SCAN+rVV10's high enthalpies offset.", "Hypothetical packings were off by 24% in 25 enthalpies and 15% in 6 temperatures, in rev-vdW-DF2. The worst temperature, ZrBr4's, was off by -44%.", "A second DFT program, our DFT code, repeated 44 early crystals' static energies on the same structures. It differed by a mean 1.5% in r²SCAN+rVV10, but was always lower in rev-vdW-DF2: by 4 to 7% for compounds with carbon, and by up to 18% for halides.", "In small crystals, 680 eV (six tested) or finer grids (five) moved the static energies by 0.6% at most. Another 3 Å on the least vacuum and the mesh's least repeat (eleven) moved them by up to 0.3%, or 2% in SbI3. A larger cell for the vibrations moved six crystals' entropies by up to 1.6%, and their lowest optical modes by up to 7%, but in 39 whose first cell had forces of over 0.04 eV/Å it moved the entropy by up to 6%, and in 17 of those a low mode by 10 to 58%. ", "For a random 30 early molecules of over 35 atoms, a longer search of the gas's shapes, from another seed, gained at most 0.6 kJ/mol (0.3% of the static energy). "], "spin": {"net_unpaired_electrons": "0", "about": "No other spin of the crystal's own molecule was calculated."}, "sublimation": [{"change": "Os(cod)(acac)2, crystal → Os(cod)(acac)2, gas", "static_energy_kJ_per_mol": {"rev-vdW-DF2": 129.8, "r²SCAN-D4": 118.6, "r²SCAN+rVV10": 136.9, "PBE0-D4": 114.4, "range": "22.5 kJ/mol, 18% of their mean size"}, "enthalpy_at_298_K_kJ_per_mol_guessed_as_2RT_less": {"rev-vdW-DF2": 124.8, "r²SCAN-D4": 113.6, "r²SCAN+rVV10": 132.0, "PBE0-D4": 109.4, "range": "22.6 kJ/mol, 19% of their mean size"}}], "parts_of_the_first_static_energy_kJ_per_mol": {"parting_the_rigid_molecules_in_rev-vdW-DF2": 135.6, "their_relaxing_in_the_gas_in_rev-vdW-DF2": -5.8, "the_D4_term_of_r²SCAN-D4": 79.5, "the_D4_term_of_PBE0-D4": 128.2}, "in_rev-vdW-DF2": {"mean_bonds_Å": {"relaxed_crystal": {"Os–O": 2.084, "Os–C": 2.157}, "gas": {"Os–O": 2.082, "Os–C": 2.157}}, "crystal": {"density_g_per_cm3": 1.898, "short_contacts_between_molecules_Å": {"O···H": 2.35, "H···H": 2.13, "C···H": 2.77}, "space_group": "P2_1/c", "hall_symbol": "-P 2ybc", "cell_Å_and_degrees": [7.778, 15.966, 14.634, 90.0, 107.021, 90.0], "fractional_sites": "Os 0.8043 0.7773 0.4128; O 0.5253 0.7903 0.3638; O 0.8278 0.8672 0.3145; O 0.7639 0.8732 0.5002; O 0.0812 0.8010 0.4614; C 0.5147 0.8823 0.2318; C 0.0719 0.9070 0.5771; C 0.4395 0.8335 0.2898; C 0.6986 0.8985 0.2469; C 0.8851 0.9159 0.5609; C 0.1575 0.8534 0.5287; C 0.2387 0.8259 0.2663; C 0.7549 0.9596 0.1828; C 0.8175 0.9787 0.6190; C 0.3597 0.8523 0.5555; C 0.5990 0.6211 0.3183; C 0.0126 0.6115 0.4165; C 0.6267 0.6053 0.4259; C 0.0350 0.6343 0.5219; C 0.7327 0.6838 0.3011; C 0.9207 0.6804 0.3474; C 0.7039 0.6815 0.4873; C 0.8901 0.6935 0.5332; H 0.4208 0.9134 0.1708; H 0.1582 0.9491 0.6295; H 0.1961 0.7672 0.2258; H 0.1689 0.8781 0.2221; H 0.1977 0.8216 0.3319; H 0.6563 0.9623 0.1117; H 0.8871 0.9421 0.1759; H 0.7668 0.0231 0.2141; H 0.6799 0.9984 0.5803; H 0.8140 0.9489 0.6867; H 0.9068 0.0335 0.6367; H 0.4094 0.7950 0.5975; H 0.4193 0.9069 0.5990; H 0.4073 0.8491 0.4918; H 0.6055 0.5614 0.2808; H 0.4625 0.6461 0.2860; H 0.1465 0.5996 0.4078; H 0.9367 0.5525 0.3972; H 0.4964 0.5892 0.4371; H 0.7148 0.5505 0.4506; H 0.0382 0.5765 0.5644; H 0.1663 0.6650 0.5517; H 0.6902 0.7147 0.2308; H 0.0071 0.7111 0.3104; H 0.6103 0.7120 0.5202; H 0.9261 0.7300 0.5999"}, "gas": {"Os(cod)(acac)2": {"search": "The learned potential OrbMol-v2 relaxed 16 shaken starts, with any groups turned, and no other isomer tried. DFT relaxed the shape that it has in the crystal's start, and the potential's lowest. They ended within 0.3 kJ/mol.", "ligand_atoms_at_bonding_distance": "Os has 4 C and 4 O", "dipole_D": 2.13, "structure_Å": "Os -0.196 0.053 0.108; O -1.014 -0.772 -1.626; O 1.183 -1.498 0.173; O 0.982 0.916 -1.367; O 1.145 0.737 1.555; C 0.512 -2.630 -1.822; C 2.719 1.762 0.041; C -0.540 -1.805 -2.238; C 1.304 -2.456 -0.673; C 2.089 1.545 -1.198; C 2.253 1.345 1.294; C -1.249 -2.101 -3.536; C 2.408 -3.434 -0.362; C 2.722 2.056 -2.466; C 3.086 1.607 2.523; C -3.103 -0.866 0.384; C -1.767 0.708 2.705; C -3.245 0.638 0.058; C -1.376 2.069 2.086; C -1.736 -1.209 0.945; C -1.114 -0.470 1.985; C -1.913 1.283 -0.317; C -1.073 1.964 0.603; H 0.752 -3.478 -2.463; H 3.672 2.290 0.024; H -2.329 -2.206 -3.350; H -0.871 -3.011 -4.017; H -1.121 -1.248 -4.221; H 2.511 -4.204 -1.136; H 2.207 -3.921 0.605; H 3.360 -2.890 -0.257; H 2.858 1.221 -3.170; H 2.046 2.779 -2.950; H 3.690 2.538 -2.282; H 2.489 2.163 3.262; H 3.999 2.171 2.293; H 3.361 0.647 2.986; H -3.898 -1.189 1.084; H -3.247 -1.449 -0.540; H -1.462 0.691 3.763; H -2.862 0.582 2.705; H -3.948 0.762 -0.781; H -3.692 1.178 0.908; H -2.172 2.819 2.262; H -0.474 2.448 2.591; H -1.444 -2.263 0.834; H -0.348 -0.993 2.567; H -1.827 1.577 -1.368; H -0.439 2.768 0.205"}}}, "run_times": ["r²SCAN single point on a molecule, to choose its spin, in VASP (49 atoms): 78 s on 16 vCPUs (AMD EPYC).", "rev-vdW-DF2 relaxation of a crystal and its cell in VASP (196 atoms): 3,512 s on 16 vCPUs (AMD EPYC).", "single points on a crystal, up to r²SCAN+rVV10, in VASP (196 atoms): 604 s on 16 vCPUs (Intel Xeon).", "single points on a crystal, up to PBE0, in VASP (196 atoms): 2,550 s on 16 vCPUs (AMD EPYC).", "rev-vdW-DF2 single point on a molecule in its crystal's shape, in VASP (49 atoms): 160 s on 16 vCPUs (AMD EPYC).", "a search of a molecule's shapes, with the learned potential OrbMol-v2 (49 atoms): 86 s on 8 vCPUs (AMD EPYC).", "rev-vdW-DF2 relaxation of a molecule in VASP, 2 runs (49 atoms): 1,386 to 4,568 s each on 16 vCPUs (AMD EPYC, Intel Xeon).", "single points on a molecule, up to r²SCAN+rVV10, in VASP (49 atoms): 538 s on 16 vCPUs (AMD EPYC).", "single points on a molecule, up to PBE0, in VASP (49 atoms): 535 s on 16 vCPUs (Intel Xeon)."]}